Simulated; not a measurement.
{"step": "Hf(N(CH3)2)3(Cp)* → Hf(N(CH3)2)3* + (Cp)*", "abbreviations": {"Cp": "cyclopentadienyl, C5H5"}, "face": "HfN(100)", "about": "Part of a network of reactions for the thermal atomic layer deposition of HfN on itself. The slab was cut from the crystal at rev-vdW-DF2's lattice (a = 4.529 Å), and is 6.9 Å thick, with its lowest 50% of atoms held and Hf and N outermost. In rev-vdW-DF2 it had the lowest surface energy of 6 endings with the film's own formula, of 6 low-index faces that aren't polar, each in its smallest cell. In rev-vdW-DF2's tests of this slab with Cl, CO and an adatom, a finer k-mesh than the energies' moved an energy of adsorption by up to 0.02 eV (1.1%), a wider cell (where the site was the same) by 0.01 eV (0.6%), and more held layers by 0.07 eV (3.0%), where the percentages are of those energies' mean size. Its low work function can bring the program's warning of density in the vacuum, but 7.5 Å more vacuum moved the energies of NH₃, NH₂ and Br by at most 0.001 eV (0.1% of their binding). Vibrations are taken on a rigid slab, so by the reduced mass the stretch of a bond to one of its N, other than H's, can be a quarter or more too low.", "method": "Plane-wave PAW DFT in our DFT code. rev-vdW-DF2 made the structures and vibrations, from starts that learned potentials proposed, and r²SCAN+rVV10, optB88-vdW and RPBE are single points on those structures. optB88-vdW is close kin to rev-vdW-DF2, so their agreement shows little, and RPBE has no dispersion, so it binds large fragments too weakly. A star marks what is adsorbed. Each fragment is alone in its cell on a clean face, where a film that grows is crowded and rough. Energies are electronic, with no zero-point energy unless they say so. The slab is Hf60N60, with its lowest 60 atoms held, in a cell of 1.54 nm² by 27.5 Å, with a dipole correction. Its k-mesh is 2×2 shifted for structures and 3×3 shifted for energies, which are extrapolated from a Gaussian smearing of 0.2 eV. Each energy had a search for lower electronic states. rev-vdW-DF2's also tested for a magnet, and the other methods have spin only where it found one. Wavenumbers are with the slab held still, so by the reduced mass the stretch of a bond to one of its atoms is too low, by up to about half where that atom is much the lighter. Reactants and products are each at their lowest found, and apart, from runs that aren't among those timed here. For a metal complex that any cycle doses, a whole silane, H2, O2, O3 and N2O, that is only among the forms in which it lands from the gas. Free molecules and solids were relaxed in rev-vdW-DF2 too, in cells and meshes of their own, and each method has one cutoff for them and the slab. Atoms count as bonded within 1.22 times the sum of their covalent radii plus 0.1 Å, and hollows of different stacking aren't told apart.", "search": "The learned potential PET-MAD began 32 scans, and refined the lowest, which it also tried at 24 other places. Another learned potential climbed from 32 copies of the lowest tops. DFT tried 1 of the lowest paths, and a lower one may exist. Moves between sites and conformers are taken to be faster than the step. One calculator jumped between all these structures, which is the likely cause of any warning on its trajectory's energy.", "known_errors": ["Against 15 barriers of small molecules on Ru, Rh, Ir and NiAl, derived from measurements (three are those of functionals that match molecular beams, one of them RPBE), the mean absolute error was 0.41 eV (46% of the mean size) in rev-vdW-DF2, 0.50 (55%) in r²SCAN+rVV10, 0.35 (39%) in optB88-vdW and 0.16 (18%) in RPBE. On average rev-vdW-DF2 put the 7 from the gas 0.56 eV (77%) too low, the 5 splittings on the surface 0.29 eV (31%) too low and the 3 recombinations 0.28 eV (22%) too high. In rev-vdW-DF2, 29 differences between them of over 0.2 eV (0.87 on average) were 58% off, and 86% had the right sign. So rev-vdW-DF2 missed our pass mark (0.2 eV and 25%, with differences under 50% off and 85% right in sign). RPBE met it. Trends between faces are barely tested. No measured case had a halogen, a precursor or a large ligand, or was on Mo or a silicide.", "In all 26 whole reactions that were checked against tabulated enthalpies (of metal halides, carbonyls and RuO₄), all four methods put the way from the gaseous precursor to the film too far uphill, by a mean 1.6 to 1.9 eV a molecule (47% to 57% of the mean size). Their spread doesn't show this error, and how it's shared among the steps is unknown.", "A random 162 steps were searched again on PET-MAD alone, about three times as hard and from another seed. In rev-vdW-DF2 its top was over 0.1 eV lower (about 14% of a typical barrier) in 24, and that much higher in 11. Only 10 of the lower ones were converged saddles that lead to the products, and those were at most 0.5 eV lower.", "As a test of the program alone, VASP made r²SCAN+rVV10 single points on the same structures for 1099 steps of smaller fragments without spin. Its barriers differed from our DFT code's by a mean 0.004 eV (0.6% of their mean size), and by at most 0.03."], "outcome": "On the lowest proposed path DFT couldn't converge this step's saddle, so the barrier is only an estimate, which may be too high or too low. The top is no stationary point: DFT relaxed it with its reacting coordinates held where PET-MAD's path was highest, and with springs on any other bond within the adsorbate that was about to part. ", "reaction_energy_eV": {"rev-vdW-DF2": -0.93, "r²SCAN+rVV10": -1.03, "optB88-vdW": -0.97, "RPBE": -1.46, "range": "0.53 eV, 48% of their mean size (0.10 eV without RPBE)", "signs": "agree"}, "in_rev-vdW-DF2": {"apart": {"Hf(N(CH3)2)3(Cp)*": "Hf to 4 Hf and 1 N; N to 1 Hf (×3)", "Hf(N(CH3)2)3*": "Hf to 4 Hf and 1 N; N to 1 Hf (×2)", "(Cp)*": "C to 1 Hf (×2)"}, "at_the_top": {"bonds_to_the_slab_Å": {"Hf1–N(s)": [2.37], "Hf1–Hf(s)": [3.24, 3.35, 3.62, 3.62], "N15–Hf(s)": [2.31], "C31–Hf(s)": [2.85], "C33–Hf(s)": [2.8], "C35–Hf(s)": [2.76]}, "own_bonds_Å": {"Hf1–N6": 2.1, "C2–N6": 1.45, "N6–C7": 1.46, "Hf1–N15": 2.2, "C11–N15": 1.47, "N15–C16": 1.48, "Hf1–N24": 2.07, "C20–N24": 1.47, "N24–C25": 1.44, "C29–C31": 1.43, "C31–C33": 1.41, "C33–C35": 1.44, "Hf1–C37": 2.73, "C29–C37": 1.41, "C35–C37": 1.43, "Hf1–H38": 2.19}, "bader_charge_e": -0.61, "bader_charges_e": {"Hf1": 2.06, "C2": 0.35, "N6": -1.15, "C7": 0.33, "C11": 0.3, "N15": -1.21, "C16": 0.29, "C20": 0.31, "N24": -1.18, "C25": 0.33, "C29": -0.13, "C31": -0.12, "C33": -0.13, "C35": -0.25, "C37": -0.14}, "work_function_eV": {"clean": 2.87, "with_it": 2.74}, "d_band_centre_of_the_bonded_atoms_when_clean_eV": 1.44, "largest_move_of_a_slab_atom_Å": 0.18}}, "notes": ["Whatever has over nine atoms other than H is in a wider cell than the rest. Each energy is taken against its own cell's clean slab.", "In RPBE the reactant lies above the free molecule at this structure, so that method's rates here mean little."], "run_times": ["a search for a fragment's poses with the learned potential PET-MAD (158 atoms): 2,225 s on 16 vCPUs (AMD EPYC).", "a search for a step's saddles with the learned potential PET-MAD (158 atoms): 3,781 s on 16 vCPUs (AMD EPYC).", "rev-vdW-DF2 search for a saddle and its ends in our DFT code, with the learned potential PET-MAD choosing the steps (158 atoms): 41,845 s on 16 vCPUs (Intel Xeon).", "rev-vdW-DF2 relaxation of a slab in our DFT code (120 atoms): 125 s on 16 vCPUs (AMD EPYC).", "a run of our DFT code that needed more memory, 8 runs (120 to 158 atoms): 345 to 1,825 s each on 16 vCPUs (AMD EPYC, Intel Xeon).", "rev-vdW-DF2 single point on a slab in our DFT code, with a search for lower electronic states, 2 runs (120 to 158 atoms): 630 to 1,102 s each on 32 vCPUs (AMD EPYC, Intel Xeon).", "r²SCAN+rVV10 single point on a slab in our DFT code, with a search for lower electronic states, 2 runs (120 to 158 atoms): 994 to 2,584 s each on 16 vCPUs (Intel Xeon).", "optB88-vdW single point on a slab in our DFT code, with a search for lower electronic states, 2 runs (120 to 158 atoms): 323 to 451 s each on 16 vCPUs (Intel Xeon).", "RPBE single point on a slab in our DFT code, with a search for lower electronic states, 2 runs (120 to 158 atoms): 226 to 448 s each on 16 vCPUs (Intel Xeon).", "rev-vdW-DF2 single point on a slab in our DFT code, with a search for lower electronic states (120 atoms): 122 s on 16 vCPUs (AMD EPYC).", "searches for saddles and their ends with a learned potential, and not DFT (158 atoms): 41 s on one shared H100.", "rev-vdW-DF2 force constants of an adsorbate by finite differences in our DFT code, 7 runs (158 atoms): 1,360 to 5,579 s each on 32 vCPUs (AMD EPYC, Intel Xeon)."]}